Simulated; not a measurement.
{"formula": "Pb5(AsO4)3Cl", "space_group": "P6_3/m", "property": "spin–orbit splittings at the band edges", "method": {"name": "r²SCAN with spin–orbit coupling", "program": "dft", "known_error": "In our tests on 11 semiconductors with no atom heavier than tellurium, r²SCAN's split-off energies were typically 5% under the measured ones (in Carrier and Wei, arXiv:cond-mat/0403409), while its gaps are usually too narrow, and its spin splittings have had only one test against measurement (Sakano et al., arXiv:1205.3005)."}, "notes": ["The bands, and so the gap, were made self-consistent with spin–orbit coupling, with no atom moved.", "The crystal has an inversion, which with time reversal keeps every level twofold, so no band's spins are split.", "Coordinates of k are in the reciprocal axes of the conventional cell.", "The remaining notes are on the crystal's structure and ground state.", "The gap in r²SCAN is typically 20 to 30% too narrow, by our tests.", "With spin–orbit coupling a gap in r²SCAN is usually too narrow, so it needn't be nearer the real one than the gap without."], "caution": "The crystal's structure or ground state is in some doubt; see the notes after the results.", "structure": {"cell": {"a": 10.334, "c": 7.372}, "sites": [["Pb", "4f", "1/3", "2/3", 0.0062], ["Pb", "6h", 0.2561, 0.0159, 0.25], ["As", "6h", 0.4102, 0.382, 0.25], ["O", "6h", 0.1585, 0.662, 0.25], ["O", "6h", 0.5185, 0.1198, 0.25], ["O", "12i", 0.092, 0.3594, 0.5673], ["Cl", "2b", 0, 0, 0]], "relaxed_in": "r²SCAN", "starting_structure": "a measured one from the Crystallography Open Database"}, "values": {"r²SCAN_gap_without_the_coupling_eV": 3.57, "r²SCAN_gap_with_the_coupling_eV": 3.24, "valence_top_at": "near k = (0, 0, 0.37)", "conduction_bottom_at": "Γ", "valence_spin_splitting_meV": 0, "valence_spin_splitting_coefficient_α_eV_Å": 0, "conduction_spin_splitting_meV": 0, "conduction_spin_splitting_coefficient_α_eV_Å": 0}, "ground_state": {"method": "r²SCAN", "program": "dft", "energy_above_hull_meV_per_atom": 0, "magnetic_order": "none"}, "notes_on_the_results": {"notes": ["Without the coupling, neither edge is a threefold level that lies clear of the other bands, so no split-off energy is given.", "The remaining notes are on the crystal's structure and ground state.", "The ground state's band edges weren't searched for again with spin–orbit coupling, so its gap with that may be too wide."]}, "run_times": {"this_property": ["r²SCAN+SOC single point with band energies (42 atoms, 3×3×3 k-mesh, with a search for the band edges over many further k-points): 41 s on 16 vCPUs (AMD EPYC)."]}}